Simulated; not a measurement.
{"formula": "Hf2Pd2InSb", "space_group": "I-42d", "property": "elastic stiffness", "method": {"name": "r²SCAN, from the stresses under strains of about 1% with the atoms relaxed, at 0 K", "program": "dft", "known_error": "In our tests of r²SCAN on semiconductors and insulators without moments, the bulk modulus was typically 6% from the measured one (167 crystals), and the shear modulus 4%, mostly too high (57). The strained cells have tetrahedra with Blöchl's correction."}, "notes": ["The constants are the independent ones, in Voigt's notation, with x along a and y in the plane of a and b.", "The first three moduli are a polycrystal's, as Hill's means of Reuss's and Voigt's bounds, and they give the sound speeds and the Debye temperature. The hydrostatic bulk modulus is a single crystal's, in the limit of zero pressure. The minimum conductivity is Cahill's estimate of what vibrations alone would carry in the same solid fully disordered, at high temperature, and isn't the crystal's.", "An elastically stable crystal can still have unstable vibrations.", "The values leave out spin–orbit coupling.", "The remaining notes are on the crystal's structure and ground state.", "In an intermetallic compound, boride, carbide or silicide of a transition metal, the gap in r²SCAN can be too wide as well as too narrow."], "values": {"bulk_modulus_GPa": 131, "shear_modulus_GPa": 60.1, "young_modulus_GPa": 157, "poisson_ratio": 0.3, "elastically_stable": true, "elastic_constants_GPa": {"C11": 197, "C12": 99.2, "C13": 99.2, "C33": 193, "C44": 69.7, "C66": 69.3}, "density_g_per_cm3": 10.6, "hydrostatic_bulk_modulus_GPa": 131, "bulk_modulus_bounds_GPa": [131, 131], "shear_modulus_bounds_GPa": [59.2, 61.1], "universal_anisotropy_index": 0.16, "bulk_over_shear_modulus": 2.19, "young_moduli_along_x_y_z_GPa": [130, 130, 127], "linear_compressibilities_along_x_y_z_per_TPa": [2.5, 2.5, 2.61], "longitudinal_sound_speed_km_per_s": 4.47, "transverse_sound_speed_km_per_s": 2.38, "mean_sound_speed_km_per_s": 2.66, "debye_temperature_K": 287, "minimum_lattice_thermal_conductivity_W_per_m_K": 0.67}, "structure": {"cell": {"a": 6.318, "c": 12.691}, "sites": [["Hf", "8c", 0, 0, 0.2449], ["Pd", "8d", 0.2566, 0.25, 0.125], ["In", "4a", 0, 0, 0], ["Sb", "4b", 0, 0, 0.5]], "relaxed_in": "r²SCAN", "starting_structure": "a calculated one from the Open Quantum Materials Database"}, "ground_state": {"method": "r²SCAN", "program": "dft", "energy_above_hull_meV_per_atom": 0, "magnetic_order": "none"}, "run_times": {"this_property": ["r²SCAN relaxation in a fixed cell for the elastic constants, 4 runs (12 atoms, 11×11×11 k-mesh): from 72 s (4 steps) to 1.9 min (5 steps) on 16 vCPUs (AMD EPYC), summing to 6.5 min."]}}